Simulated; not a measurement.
{"material": "amorphous Sc₁O₀.₉₁N₀.₃₉ on monolayer WSe₂", "family": "amorphous insulators on monolayer channels", "design": {"channel": "WSe2", "host": "Sc", "guest": null, "share": 0.1, "nitrogen": 0.3}, "what": "one periodic stack of amorphous Sc₁O₀.₉₁N₀.₃₉ and monolayer WSe₂, with two interfaces", "formula": "Sc57W12H8N23O55Se24", "method": "A stack is periodic, with one perfect trigonal prismatic sheet of 12 formula units between the two faces of a film of the insulator. The film was melted and quenched alone by the learned potential PET-MAD, with every mass set to 25 u, and four hydrogens on each face, which extra anions balance (two H₂O in an oxide). Restraints kept it within 21 Å, the anions apart, and each hydrogen on an anion near its face. That potential, with D3's dispersion, laid the sheet on the film and set the stack's height. Then r²SCAN+rVV10 relaxed its atoms for up to about eight steps at Γ, and r²SCAN at one other k-point lined up the sheet and the film's middle by the potentials at their atoms. The insulator's edges are medians over 6 cells of the glass alone, which PET-MAD quenched and r²SCAN relaxed. They are from PBE0 with 1/ε∞ of exact exchange, in one snapshot of PET-MAD's zero-point and 300 K vibrations. The sheet is cut from the 2H crystal, as r²SCAN+rVV10 relaxes that. Its edges are the free sheet's in HSE06, each moved as spin–orbit coupling moves r²SCAN's. The code is our DFT code, but for the crystal, the spin–orbit shifts and the glass's ε∞, which are VASP's.", "check_against_measurements": {"summary": "This method failed its check, against 20 barriers for holes by photoemission on MoS₂ and WS₂ of one or more layers. A change of insulator was 1.31 eV off (root mean square), where 0.5 was allowed and predicting no change gives 1.28. The values were 1.0 eV off, and the worst, one each of TiO₂ and ZnO, 2.5 eV. Three changes of channel on silica were 0.95 eV off, against 0.57. Six conduction edges by internal photoemission were from 0.4 eV too low to 1.4 eV too high. These figures are from before hydrogen was tethered to the anions in the melt. The channel's gap, which the barrier for electrons subtracts, is unchecked, as are the density, the permittivity and the bonds.", "properties": {}}, "caveats": ["The barriers rest on the dipoles of the film's faces, which the potential and the assumed amount of hydrogen set, and the standard errors leave that out. The potential feels no long-range field, and nothing keeps a film unpolarised. So a stack's barriers are for the film's middle, between faces whose own can differ by 2 eV. An insulator that is grown on a sheet may meet it quite differently, and its screening of the sheet's gap isn't included.", "A stack has a gap if r²SCAN gives it over 0.3 eV at its one k-point. The others are averaged in, and the mean is unsound if they are the majority.", "By our own rule, a cell is partly crystallised if its cations' strongest Bragg peak is over half a perfect crystal's. Glassy ones have 0.15 to 0.4 of it, and some lie between.", "The hybrid's gaps of these glasses can miss those of real films by about 2 eV either way. Silica's is 9.9 eV against a measured 8.9 (Afanas'ev and Stesmans, 2000).", "The quick quench leaves defects in some films, such as molecules of water, or silicon with under four anions."], "this_stack": {"electron_barrier_ev": 1.778, "hole_barrier_ev": 0.428, "r2scan_gap_at_one_k_point_ev": 1.437}, "mean_of_all_stacks": {"electron_barrier_ev": 1.882, "hole_barrier_ev": 0.324, "percent_with_a_gap": 100.0}, "partly_crystallised": false, "strongest_bragg_peak_of_the_cations": 0.33, "closest_pair_across_without_hydrogen": {"atoms": "Se–O", "angstrom": 2.89}, "hydrogens_on_no_anion": 0, "quench_ps": 15.0, "structure_from_learned_potential": {"lattice_angstrom": [[11.424, 0.0, 0.0], [-5.712, 9.894, 0.0], [0.0, 0.0, 23.557]], "sites_fractional": [["W", 0.1797, 0.6861, 0.0627], ["Se", 0.8463, 0.3546, 0.9932], ["Se", 0.848, 0.3538, 0.1338], ["W", 0.3459, 0.0188, 0.0631], ["Se", 0.0139, 0.6863, 0.9914], ["Se", 0.0146, 0.6879, 0.133], ["W", 0.1792, 0.1861, 0.0612], ["Se", 0.8467, 0.8528, 0.9899], ["Se", 0.8462, 0.8539, 0.1305], ["W", 0.3469, 0.5205, 0.0617], ["Se", 0.0126, 0.1865, 0.9905], ["Se", 0.0113, 0.1841, 0.1306], ["W", 0.5113, 0.8511, 0.0625], ["Se", 0.179, 0.5193, 0.9917], ["Se", 0.1792, 0.5181, 0.1328], ["W", 0.5136, 0.3523, 0.0614], ["Se", 0.1806, 0.0202, 0.992], ["Se", 0.1783, 0.0204, 0.1329], ["W", 0.6795, 0.6871, 0.0608], ["Se", 0.347, 0.3537, 0.9909], ["Se", 0.347, 0.3523, 0.1304], ["W", 0.8453, 0.0192, 0.0605], ["Se", 0.5125, 0.6867, 0.9907], ["Se", 0.5135, 0.6852, 0.1326], ["W", 0.6801, 0.1872, 0.0635], ["Se", 0.3462, 0.8525, 0.992], ["Se", 0.3456, 0.8519, 0.1339], ["W", 0.8484, 0.5213, 0.0627], ["Se", 0.5148, 0.1846, 0.9926], ["Se", 0.5123, 0.1869, 0.1334], ["W", 0.0134, 0.8529, 0.0616], ["Se", 0.6811, 0.5195, 0.9909], ["Se", 0.679, 0.52, 0.1311], ["W", 0.0128, 0.3528, 0.0622], ["Se", 0.6766, 0.0187, 0.9923], ["Se", 0.6792, 0.0187, 0.132], ["O", 0.7725, 0.6684, 0.4441], ["N", 0.6319, 0.8255, 0.4557], ["Sc", 0.7727, 0.1356, 0.2986], ["Sc", 0.6188, 0.2946, 0.7718], ["Sc", 0.7111, 0.4837, 0.4014], ["O", 0.8794, 0.1881, 0.7713], ["O", 0.8185, 0.4021, 0.781], ["O", 0.5703, 0.0381, 0.449], ["O", 0.8331, 0.3392, 0.619], ["Sc", 0.0434, 0.148, 0.7727], ["O", 0.3596, 0.8677, 0.5175], ["N", 0.1643, 0.9586, 0.6392], ["O", 0.2039, 0.3726, 0.3444], ["Sc", 0.4256, 0.5259, 0.3175], ["Sc", 0.2564, 0.4183, 0.5368], ["O", 0.6392, 0.6502, 0.5415], ["Sc", 0.7638, 0.056, 0.443], ["N", 0.1513, 0.3256, 0.8188], ["O", 0.8687, 0.7194, 0.2452], ["Sc", 0.9221, 0.8916, 0.2901], ["Sc", 0.6678, 0.8703, 0.6657], ["Sc", 0.061, 0.1611, 0.3673], ["O", 0.9293, 0.1616, 0.6462], ["O", 0.6303, 0.9724, 0.3476], ["N", 0.0689, 0.4968, 0.4351], ["O", 0.2006, 0.0149, 0.528], ["N", 0.1499, 0.0636, 0.4124], ["Sc", 0.8632, 0.2663, 0.6952], ["Sc", 0.5459, 0.2915, 0.289], ["Sc", 0.3477, 0.6657, 0.6599], ["Sc", 0.9487, 0.6092, 0.7676], ["N", 0.9059, 0.0446, 0.499], ["O", 0.6414, 0.2037, 0.6999], ["N", 0.5622, 0.1214, 0.8131], ["Sc", 0.5281, 0.5097, 0.6032], ["O", 0.9016, 0.5516, 0.3786], ["Sc", 0.0382, 0.0357, 0.644], ["Sc", 0.3244, 0.1788, 0.702], ["N", 0.4833, 0.8758, 0.66], ["Sc", 0.441, 0.8093, 0.4505], ["O", 0.207, 0.308, 0.4553], ["O", 0.6536, 0.9128, 0.7542], ["O", 0.8895, 0.1788, 0.3796], ["Sc", 0.1051, 0.1181, 0.4961], ["O", 0.382, 0.8563, 0.8009], ["N", 0.4532, 0.334, 0.7631], ["Sc", 0.9544, 0.843, 0.4168], ["O", 0.6234, 0.6849, 0.3022], ["Sc", 0.9662, 0.4417, 0.5113], ["O", 0.4322, 0.396, 0.5298], ["N", 0.6938, 0.9645, 0.5822], ["O", 0.3166, 0.6328, 0.8618], ["N", 0.0635, 0.4316, 0.6987], ["O", 0.3561, 0.0251, 0.7295], ["O", 0.8291, 0.2003, 0.8814], ["Sc", 0.5109, 0.961, 0.5812], ["O", 0.3615, 0.5922, 0.4872], ["N", 0.1283, 0.6175, 0.314], ["Sc", 0.3441, 0.0296, 0.8187], ["O", 0.7106, 0.5071, 0.6053], ["O", 0.0684, 0.5517, 0.8187], ["Sc", 0.5175, 0.9911, 0.7354], ["O", 0.5481, 0.1616, 0.5674], ["Sc", 0.1925, 0.4944, 0.7731], ["Sc", 0.1333, 0.4516, 0.278], ["N", 0.3205, 0.8823, 0.3836], ["O", 0.3868, 0.1938, 0.8786], ["O", 0.9795, 0.6074, 0.5543], ["O", 0.6097, 0.1547, 0.2854], ["Sc", 0.3328, 0.739, 0.3159], ["O", 0.1259, 0.7992, 0.7782], ["Sc", 0.6308, 0.2274, 0.4825], ["N", 0.0245, 0.8103, 0.3418], ["N", 0.9083, 0.9697, 0.8173], ["Sc", 0.3615, 0.2616, 0.4153], ["O", 0.333, 0.5909, 0.2655], ["O", 0.8577, 0.9212, 0.3671], ["Sc", 0.8018, 0.6044, 0.5279], ["Sc", 0.0421, 0.8945, 0.8308], ["Sc", 0.494, 0.754, 0.8156], ["N", 0.4122, 0.6691, 0.3772], ["Sc", 0.6458, 0.8119, 0.3661], ["Sc", 0.8748, 0.1703, 0.5651], ["O", 0.2013, 0.7104, 0.6359], ["O", 0.9275, 0.336, 0.2943], ["Sc", 0.1857, 0.8378, 0.6935], ["Sc", 0.5016, 0.5398, 0.7373], ["N", 0.8234, 0.005, 0.2509], ["O", 0.4521, 0.2962, 0.6352], ["Sc", 0.7542, 0.8605, 0.5314], ["O", 0.4782, 0.4193, 0.2606], ["O", 0.1784, 0.2961, 0.2356], ["O", 0.5094, 0.4623, 0.4006], ["N", 0.0663, 0.3818, 0.5637], ["Sc", 0.8237, 0.7014, 0.6499], ["N", 0.1536, 0.1908, 0.6966], ["Sc", 0.1059, 0.6881, 0.3986], ["Sc", 0.3628, 0.2022, 0.5599], ["O", 0.2008, 0.8959, 0.8772], ["Sc", 0.1012, 0.828, 0.5683], ["N", 0.9589, 0.6554, 0.6843], ["Sc", 0.6704, 0.5841, 0.249], ["O", 0.6173, 0.8789, 0.8713], ["Sc", 0.907, 0.3738, 0.3793], ["Sc", 0.1342, 0.3324, 0.6455], ["O", 0.4245, 0.1775, 0.4724], ["Sc", 0.944, 0.6271, 0.2977], ["N", 0.6206, 0.662, 0.6698], ["O", 0.7425, 0.4337, 0.4851], ["Sc", 0.7596, 0.0239, 0.8306], ["Sc", 0.2373, 0.4898, 0.4171], ["O", 0.8767, 0.7149, 0.8052], ["O", 0.0951, 0.0751, 0.2974], ["N", 0.3719, 0.6131, 0.7395], ["Sc", 0.9379, 0.3433, 0.8248], ["O", 0.0827, 0.7965, 0.4641], ["O", 0.8131, 0.2341, 0.4939], ["O", 0.7195, 0.4783, 0.3015], ["Sc", 0.2148, 0.7428, 0.8442], ["O", 0.9049, 0.8023, 0.5711], ["Sc", 0.7797, 0.8038, 0.7717], ["O", 0.5993, 0.6551, 0.801], ["Sc", 0.21, 0.0025, 0.341], ["Sc", 0.2853, 0.9615, 0.4651], ["O", 0.8675, 0.8874, 0.6881], ["O", 0.3348, 0.4969, 0.6176], ["Sc", 0.5429, 0.6046, 0.4675], ["Sc", 0.3119, 0.2849, 0.8271], ["Sc", 0.014, 0.5399, 0.6346], ["N", 0.404, 0.1737, 0.3463], ["Sc", 0.646, 0.3064, 0.6264], ["O", 0.6873, 0.2839, 0.3931], ["O", 0.1799, 0.2125, 0.5737], ["O", 0.1938, 0.088, 0.7994], ["Sc", 0.519, 0.0735, 0.3671], ["H", 0.8858, 0.0585, 0.2179], ["H", 0.1453, 0.2079, 0.2559], ["H", 0.7358, 0.9359, 0.2314], ["H", 0.2763, 0.3337, 0.2349], ["H", 0.2882, 0.5615, 0.8893], ["H", 0.7953, 0.2012, 0.9187], ["H", 0.5826, 0.1176, 0.855], ["H", 0.3357, 0.1469, 0.912]]}, "structure_after_r2scan": {"lattice_angstrom": [[11.424, 0.0, 0.0], [-5.712, 9.894, 0.0], [0.0, 0.0, 23.557]], "sites_fractional": [["W", 0.1791, 0.6939, 0.0617], ["Se", 0.8463, 0.3635, 0.9924], ["Se", 0.848, 0.3624, 0.1339], ["W", 0.3471, 0.0273, 0.0624], ["Se", 0.013, 0.6934, 0.9902], ["Se", 0.0149, 0.6958, 0.1331], ["W", 0.1793, 0.1946, 0.0611], ["Se", 0.8459, 0.8602, 0.9889], ["Se", 0.8459, 0.8608, 0.1309], ["W", 0.347, 0.5279, 0.0611], ["Se", 0.0134, 0.1943, 0.9897], ["Se", 0.0108, 0.1914, 0.1311], ["W", 0.5109, 0.8585, 0.0619], ["Se", 0.1781, 0.5262, 0.9908], ["Se", 0.1792, 0.5261, 0.1325], ["W", 0.5122, 0.3592, 0.061], ["Se", 0.1798, 0.027, 0.9915], ["Se", 0.1784, 0.0275, 0.1325], ["W", 0.6786, 0.6953, 0.0604], ["Se", 0.3467, 0.3614, 0.9897], ["Se", 0.3469, 0.3608, 0.1307], ["W", 0.8456, 0.0266, 0.0602], ["Se", 0.5121, 0.6947, 0.9895], ["Se", 0.5126, 0.6929, 0.1329], ["W", 0.6802, 0.195, 0.0635], ["Se", 0.3462, 0.8608, 0.9909], ["Se", 0.3454, 0.8595, 0.1333], ["W", 0.8485, 0.5297, 0.0624], ["Se", 0.5163, 0.1929, 0.992], ["Se", 0.5125, 0.1949, 0.1339], ["W", 0.0121, 0.8593, 0.0612], ["Se", 0.6804, 0.5273, 0.9906], ["Se", 0.6783, 0.5275, 0.1309], ["W", 0.0121, 0.3596, 0.0617], ["Se", 0.6758, 0.0258, 0.9919], ["Se", 0.6789, 0.0259, 0.1322], ["O", 0.7683, 0.6603, 0.4439], ["N", 0.628, 0.8182, 0.4552], ["Sc", 0.7697, 0.1338, 0.2996], ["Sc", 0.637, 0.316, 0.7722], ["Sc", 0.7092, 0.4781, 0.4013], ["O", 0.9007, 0.2193, 0.7763], ["O", 0.8112, 0.4287, 0.8103], ["O", 0.5693, 0.0302, 0.4508], ["O", 0.8296, 0.3173, 0.6127], ["Sc", 0.066, 0.1695, 0.7767], ["O", 0.3546, 0.8624, 0.5191], ["N", 0.1583, 0.94, 0.6428], ["O", 0.2008, 0.3745, 0.3428], ["Sc", 0.4195, 0.5215, 0.3157], ["Sc", 0.2534, 0.4098, 0.5327], ["O", 0.6333, 0.6415, 0.539], ["Sc", 0.7625, 0.0451, 0.4404], ["N", 0.1882, 0.3464, 0.8206], ["O", 0.8664, 0.7183, 0.2454], ["Sc", 0.9186, 0.8895, 0.2935], ["Sc", 0.6632, 0.8663, 0.6647], ["Sc", 0.0701, 0.1689, 0.3713], ["O", 0.9268, 0.1429, 0.6438], ["O", 0.6327, 0.9741, 0.3503], ["N", 0.0666, 0.4933, 0.435], ["O", 0.1991, 0.0073, 0.5317], ["N", 0.1501, 0.0546, 0.4161], ["Sc", 0.8685, 0.2512, 0.6917], ["Sc", 0.5424, 0.2871, 0.2916], ["Sc", 0.342, 0.6598, 0.6575], ["Sc", 0.9448, 0.6095, 0.7692], ["N", 0.9017, 0.0303, 0.498], ["O", 0.6645, 0.2187, 0.7037], ["N", 0.5832, 0.14, 0.8144], ["Sc", 0.5192, 0.5011, 0.6], ["O", 0.8984, 0.5434, 0.3784], ["Sc", 0.034, 0.0209, 0.6483], ["Sc", 0.3329, 0.1928, 0.707], ["N", 0.4689, 0.8802, 0.6621], ["Sc", 0.4381, 0.8048, 0.452], ["O", 0.1991, 0.2979, 0.4511], ["O", 0.6691, 0.932, 0.7516], ["O", 0.8927, 0.1742, 0.3788], ["Sc", 0.1023, 0.1087, 0.4984], ["O", 0.3982, 0.8748, 0.7984], ["N", 0.4685, 0.3489, 0.7647], ["Sc", 0.9484, 0.8413, 0.4197], ["O", 0.6172, 0.6812, 0.3004], ["Sc", 0.9625, 0.4337, 0.5119], ["O", 0.4265, 0.3844, 0.5256], ["N", 0.684, 0.9535, 0.5825], ["O", 0.3293, 0.6565, 0.868], ["N", 0.062, 0.4177, 0.6919], ["O", 0.3803, 0.0495, 0.7309], ["O", 0.8429, 0.2016, 0.8885], ["Sc", 0.5073, 0.9614, 0.5802], ["O", 0.3582, 0.5858, 0.4857], ["N", 0.1256, 0.619, 0.3125], ["Sc", 0.3669, 0.0458, 0.8201], ["O", 0.6998, 0.4982, 0.5992], ["O", 0.0767, 0.5517, 0.8139], ["Sc", 0.5393, 0.0107, 0.7357], ["O", 0.5496, 0.1618, 0.5694], ["Sc", 0.1823, 0.4822, 0.7656], ["Sc", 0.1271, 0.4503, 0.2789], ["N", 0.3153, 0.8777, 0.3845], ["O", 0.3929, 0.1919, 0.8848], ["O", 0.976, 0.597, 0.5576], ["O", 0.6042, 0.1493, 0.2857], ["Sc", 0.3285, 0.7374, 0.3163], ["O", 0.1321, 0.7955, 0.7667], ["Sc", 0.6315, 0.2206, 0.4834], ["N", 0.0177, 0.8045, 0.3446], ["N", 0.926, 0.9874, 0.8149], ["Sc", 0.3632, 0.2575, 0.4189], ["O", 0.3273, 0.5886, 0.2645], ["O", 0.8479, 0.9114, 0.3693], ["Sc", 0.8014, 0.5997, 0.5267], ["Sc", 0.0614, 0.9076, 0.8207], ["Sc", 0.5001, 0.7652, 0.8161], ["N", 0.4101, 0.6658, 0.3762], ["Sc", 0.6378, 0.8058, 0.365], ["Sc", 0.8713, 0.1636, 0.5635], ["O", 0.1855, 0.6973, 0.6412], ["O", 0.9223, 0.3342, 0.2961], ["Sc", 0.2421, 0.8629, 0.6925], ["Sc", 0.4999, 0.5466, 0.737], ["N", 0.8183, 0.0009, 0.252], ["O", 0.4523, 0.2949, 0.6358], ["Sc", 0.7469, 0.8501, 0.532], ["O", 0.4755, 0.4142, 0.2589], ["O", 0.1758, 0.2929, 0.2348], ["O", 0.5069, 0.4565, 0.399], ["N", 0.0611, 0.362, 0.5592], ["Sc", 0.8053, 0.6805, 0.6507], ["N", 0.1528, 0.1864, 0.697], ["Sc", 0.0972, 0.6827, 0.3997], ["Sc", 0.3654, 0.1957, 0.5605], ["O", 0.2064, 0.8977, 0.8696], ["Sc", 0.0993, 0.8165, 0.5705], ["N", 0.8779, 0.5687, 0.6892], ["Sc", 0.6682, 0.5801, 0.2504], ["O", 0.6324, 0.8929, 0.8689], ["Sc", 0.9003, 0.3636, 0.3829], ["Sc", 0.1357, 0.3203, 0.6396], ["O", 0.4244, 0.1667, 0.4733], ["Sc", 0.9402, 0.6238, 0.2987], ["N", 0.6054, 0.6564, 0.6649], ["O", 0.7481, 0.4277, 0.4842], ["Sc", 0.7759, 0.0401, 0.8292], ["Sc", 0.2348, 0.4883, 0.416], ["O", 0.8909, 0.7329, 0.8033], ["O", 0.0919, 0.0734, 0.3014], ["N", 0.3663, 0.6183, 0.7389], ["Sc", 0.928, 0.3583, 0.8339], ["O", 0.0742, 0.7875, 0.4665], ["O", 0.8145, 0.2272, 0.4899], ["O", 0.7157, 0.4758, 0.3035], ["Sc", 0.2233, 0.748, 0.8343], ["O", 0.9002, 0.7891, 0.5737], ["Sc", 0.7888, 0.8165, 0.7724], ["O", 0.6044, 0.6687, 0.7978], ["Sc", 0.2068, 0.9967, 0.343], ["Sc", 0.276, 0.9544, 0.4661], ["O", 0.8576, 0.871, 0.6882], ["O", 0.328, 0.4911, 0.6141], ["Sc", 0.5408, 0.5991, 0.4648], ["Sc", 0.3361, 0.2997, 0.832], ["Sc", 0.9985, 0.5249, 0.6374], ["N", 0.4003, 0.17, 0.3483], ["Sc", 0.6547, 0.312, 0.6282], ["O", 0.6817, 0.2755, 0.3932], ["O", 0.1846, 0.2083, 0.5737], ["O", 0.2169, 0.1063, 0.7981], ["Sc", 0.5155, 0.0685, 0.3692], ["H", 0.8807, 0.0522, 0.2189], ["H", 0.1417, 0.2066, 0.2566], ["H", 0.7317, 0.9288, 0.2331], ["H", 0.2741, 0.3316, 0.2361], ["H", 0.2859, 0.5586, 0.8702], ["H", 0.7765, 0.1813, 0.9177], ["H", 0.5983, 0.1303, 0.8565], ["H", 0.3232, 0.1323, 0.9111]]}, "definitions": "The barrier for holes is the channel's valence edge less the insulator's, and that for electrons is the insulator's conduction edge less the channel's. By our own rule, the glass's valence edge passes over one filled level for every 20 anions, which in oxides usually puts it 0.2 to 0.7 eV under the highest, and with nitrogen can put it further. Its conduction edge passes over up to as many empty levels that are spread over fewer than ten atoms.", "run_times": ["r²SCAN and HSE06 on the channel in our DFT code, 2 runs (3 to 12 atoms): 24 to 45 s each on 16 vCPUs (AMD EPYC, Intel Xeon).", "melt, quench and vibrations of the glass with PET-MAD, 6 runs (106 atoms): 2,208 to 2,354 s each on 4 vCPUs (AMD EPYC).", "r²SCAN relaxation of the glass in our DFT code, 6 runs (106 atoms): 88 to 335 s each on 16 vCPUs (AMD EPYC, Intel Xeon).", "levels of the glass in our DFT code, once with HSE06 and twice with dielectric-dependent PBE0, 6 runs (106 atoms): 229 to 548 s each on 16 vCPUs (AMD EPYC, Intel Xeon).", "melt and quench of the film with PET-MAD, 16 runs (143 atoms): 2,053 to 2,684 s each on 4 vCPUs (AMD EPYC).", "relaxation of the sheet on the film with PET-MAD and D3, 16 runs (179 atoms): 189 to 720 s each on 4 vCPUs (AMD EPYC).", "r²SCAN+rVV10 relaxation of the stack in our DFT code, 16 runs (179 atoms): 80 to 306 s each on 16 vCPUs (AMD EPYC, Intel Xeon)."]}